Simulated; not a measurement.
{"formula": "K3MnU2Se6", "space_group": "C2/m", "property": "Bader charges", "method": {"name": "r²SCAN+rVV10, with Bader's analysis of the density", "program": "our DFT code", "known_error": "In our tests on over 100 crystals, our DFT code's and VASP's mean charges of an element differed by 0.01 e in the median, and by about 0.3 e at most, in perchlorates, where our DFT code's match a calculation with all the electrons."}, "notes": ["A Bader charge is not an oxidation state: in a salt it's usually smaller, and in an alloy it also counts how the atoms share the space.", "Our own script averages the atoms' charges, and gives any maximum of the density on a bond between two like atoms of a non-metal or metalloid to those atoms.", "The values leave out spin–orbit coupling.", "The remaining notes are on the crystal's structure and ground state.", "A partly filled 5f shell has several states in r²SCAN, and a calculation can end in one that is up to 0.1 eV per atom above the lowest, with another gap and another ranking of the magnetic orders.", "The ground state's moments on uranium are the spins alone, without the orbital moments that spin–orbit coupling brings. The real moments on uranium, and their order, may be quite different, or they may vanish.", "r²SCAN puts the filled 5f levels of uranium too high and the empty ones too low, so the real gap may be much wider than r²SCAN's.", "r²SCAN+rVV10 can choose the wrong magnetic order, or give one to a crystal that really has none."], "caution": "The crystal's structure or ground state is in some doubt; see the notes after the results.", "values": {"mean_charges_e": {"K": 0.79, "Mn": 1.21, "U": 1.92, "Se": -1.24}, "mean_basin_volumes_Å3": {"K": 21.3, "Mn": 13.7, "U": 21.7, "Se": 36.8}}, "structure": {"cell": {"a": 7.293, "b": 12.423, "c": 7.926, "beta": 107.7}, "sites": [["K", "2a", 0, 0, 0], ["K", "4g", 0, 0.3338, 0], ["Mn", "2d", 0, 0.5, 0.5], ["U", "4h", 0, 0.168, 0.5], ["Se", "4i", 0.2433, 0, 0.7025], ["Se", "8j", 0.2298, 0.3373, 0.7073]], "relaxed_in": "r²SCAN+rVV10", "starting_structure": "a calculated one from the Alexandria database"}, "ground_state": {"method": "r²SCAN+rVV10", "program": "our DFT code", "energy_above_hull_meV_per_atom": 17, "magnetic_order": "antiferromagnetic"}, "notes_on_the_results": {"notes": ["The remaining notes are on the crystal's structure and ground state.", "The ground state's band edges weren't searched for again with spin–orbit coupling, so its gap with that may be too wide."]}, "run_times": {"this_property": ["Our DFT code, r²SCAN+rVV10 single point with Bader charges, with its SCF unconverged (48 atoms, 48 k-points, spin-polarised): 17 min on 16 vCPUs (Intel Xeon).", "Our DFT code, r²SCAN+rVV10 single point with Bader charges (48 atoms, 48 k-points, spin-polarised): 2.3 h on 32 vCPUs (Intel Xeon).", "Together these used 77 vCPU-hours."]}}